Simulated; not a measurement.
{"material": "amorphous SiO₂/largely crystalline HfO₂ with an oxide layer of 75% Ti and 25% Sn", "family": "dipole layers between amorphous silica and largely crystalline hafnia", "design": {"dopant": "Sn", "codopant": "Ti", "share": 75}, "added_cations_1e14_per_cm2": {"Sn": 1.81, "Ti": 5.44}, "method": "Learned potentials made this structure. NEP89 quenched the two films, and PET-MAD relaxed them, and then, with every mass set to 25 u, melted the middle of the stack at 5000 K, held it at 3200 K for 4.5 ps, cooled it to 1400 K in 9 ps and then to 100 K, and relaxed it. r²SCAN at 500 eV (PAW, Γ point, dipole correction) then relaxed it for up to 12 steps, towards 0.12 eV/Å. Atoms tagged 0 stayed where the potentials put them, and those tagged 2 moved as one body. The undoped stacks' and crystalline oxides' values were calculated beforehand in the DFT code, with the same PAW files. A threshold shift is the vacuum step of a blank, which is the same stack with a layer of HfO₂, less this stack's.", "check_against_measurements": "This method missed its check: for six elements, differences between mean shifts were 0.32 V off, where 0.25 was allowed and predicting no change gives 0.44. That supports a large change's direction, and not its size. The other quantities are unchecked. No measured shift was compared for Sn. Measured with Ti alone, in other stacks: about +0.25 V for 1 nm of its oxide (Maeng et al., Applied Physics Letters 96, 082905, 2010).", "limits": "There is no silicon channel, gate metal or fixed charge, and the layer was put at the interface by hand. The potentials have no explicit long-range electrostatics. PET-MAD's energies favour large dipoles more than r²SCAN's do, so it probably exaggerates differences between layers. The slab's free faces can set its gap. The melt's height is fixed by an assumed volume for each oxide, which the added thickness mostly repeats.", "note": "This is one small glass. Its step scatters from glass to glass by 0.6 to 1.2 V, depending on the layer, so only the mean of many is a prediction. A state's shares are as the DFT code divides it among the atoms, and another division would give other shares.", "zero_of_the_shifts": "The blank only adds HfO₂ to HfO₂, which should shift nothing, yet its vacuum step lies 0.26 ± 0.05 V from that of the stack with no layer, for an unknown cause. So the zero of these shifts is unsure by about that much, and those from the blank were mostly more negative than the measured ones. This layer's mean shift is negative from the blank and positive from the stack with no layer, so the calculation doesn't show which way it moves a threshold.", "threshold_shift_of_all_cells_V": {"mean": -0.15, "standard_error": 0.065, "cells": 123, "mean_from_the_stack_with_no_layer": 0.126}, "r2SCAN": {"vacuum_step_hafnia_less_silica_eV": -1.135, "slab_gap_eV": 3.005, "highest_filled_state_shares": {"O": 0.95, "Si": 0.0, "Hf": 0.05, "Ti": 0.0, "Sn": 0.0}, "lowest_empty_state_shares": {"O": 0.44, "Si": 0.03, "Hf": 0.01, "Ti": 0.24, "Sn": 0.27}, "threshold_shift_V": 0.338, "largest_force_left_eV_per_angstrom": 0.068, "dopants": {"Sn": {"effective_coordination_number": 4.41, "oxygen_bond_angstrom": 2.0, "share_of_its_oxygens_on_Si": 0.44, "share_of_its_oxygens_on_Hf": 0.33}, "Ti": {"effective_coordination_number": 4.84, "oxygen_bond_angstrom": 1.923, "share_of_its_oxygens_on_Si": 0.42, "share_of_its_oxygens_on_Hf": 0.54}}, "Si_O_Si_bridges": 40, "oxygens_on_one_Si": 16, "O_O_bonds": 0}, "structure_from_the_learned_potentials": {"cell_angstrom": [10.5, 10.5, 29.0], "elements": "O Si O O Si O O O Si O O O Si Si O O Si O O Si Si Si O O O O O O O Si Si O O Si O Si Si O Si O O O O O O O Si O O Si O Si O Si O Si O O O Si O O O Si O O Si Si O O O O O O Hf O O Hf O Hf O Hf O O Hf O O O O O O Hf O O Hf Hf O O Hf O Hf O O O O O O Hf Hf Hf O Hf O Hf Hf O Hf O O O O Hf O O O Hf Hf O O Hf O O O Hf O O Hf O O O Hf O O O O Ti O Ti O O O O O O Ti O O O O Ti Sn O O Ti O Sn O Ti", "tags": "111010011110011110000000011011011100110100001000111110100110100100001011222122221211212122112121111122112111112221121122112212211222121112221221111111111111111111111111", "positions_angstrom": [[4.576, 10.246, 14.5], [10.09, 9.473, 13.964], [6.011, 6.23, 9.167], [5.727, 4.44, 7.425], [2.917, 7.352, 11.35], [9.86, 3.636, 6.025], [4.069, 10.345, 7.764], [8.059, 7.476, 10.674], [2.089, 1.676, 11.024], [6.904, 3.897, 9.818], [8.82, 9.674, 10.714], [3.89, 1.062, 5.422], [5.192, 7.603, 6.21], [5.921, 1.475, 11.343], [0.961, 4.97, 10.203], [3.259, 5.681, 9.064], [1.695, 6.099, 9.311], [2.062, 2.992, 5.774], [9.553, 6.292, 6.183], [6.739, 4.906, 8.583], [4.602, 10.347, 6.219], [10.162, 10.208, 6.651], [0.714, 2.523, 7.962], [4.682, 3.587, 5.337], [3.867, 2.398, 7.68], [9.88, 8.43, 12.738], [2.661, 0.722, 12.211], [0.279, 1.008, 5.854], [8.966, 2.38, 9.263], [8.451, 8.606, 9.49], [3.622, 2.554, 6.06], [1.705, 7.458, 10.248], [5.951, 0.251, 12.408], [8.494, 8.523, 11.874], [6.201, 0.14, 6.386], [4.479, 6.776, 9.053], [4.798, 5.855, 15.778], [0.583, 1.431, 10.424], [4.22, 1.172, 8.706], [2.985, 1.32, 9.736], [7.399, 4.626, 5.449], [4.439, 8.884, 5.512], [8.222, 4.952, 7.896], [5.248, 6.187, 5.415], [5.484, 1.173, 9.765], [1.017, 6.368, 7.891], [5.783, 4.693, 5.833], [9.318, 7.638, 8.519], [0.456, 4.9, 12.895], [1.547, 4.692, 11.715], [2.925, 8.436, 12.528], [4.614, 2.957, 16.083], [8.931, 3.233, 14.279], [8.778, 4.847, 6.35], [7.315, 8.423, 13.016], [7.301, 9.563, 6.889], [8.658, 9.953, 6.11], [1.67, 7.492, 18.01], [2.603, 9.036, 15.225], [10.303, 7.266, 7.275], [7.468, 1.942, 11.37], [10.142, 0.188, 8.205], [4.367, 7.405, 7.58], [8.158, 3.086, 10.471], [7.586, 9.566, 8.492], [0.325, 8.695, 6.621], [10.347, 1.604, 8.973], [0.586, 2.57, 6.346], [2.147, 3.188, 11.656], [6.732, 8.081, 6.486], [2.773, 5.806, 11.942], [4.261, 7.613, 10.434], [8.668, 9.418, 21.648], [5.169, 6.695, 21.848], [1.669, 8.169, 23.233], [6.983, 8.019, 19.837], [3.41, 1.773, 23.657], [10.415, 0.333, 22.127], [5.162, 4.166, 21.651], [10.415, 5.582, 22.134], [5.352, 2.739, 17.575], [5.171, 8.168, 23.238], [3.326, 5.262, 20.011], [5.044, 5.599, 18.263], [6.916, 0.331, 22.134], [1.645, 5.071, 18.117], [6.914, 1.771, 23.662], [3.589, 2.802, 19.582], [10.419, 9.464, 23.6], [1.666, 6.694, 21.845], [8.693, 5.24, 18.01], [8.608, 3.984, 19.529], [1.665, 1.445, 21.841], [8.766, 7.693, 18.014], [8.663, 2.918, 23.238], [1.746, 9.122, 19.383], [3.431, 0.001, 19.938], [0.092, 1.037, 16.141], [6.928, 1.243, 18.136], [2.835, 9.907, 17.495], [1.663, 2.917, 23.234], [6.922, 9.464, 23.61], [6.158, 8.46, 15.106], [8.816, 0.021, 13.96], [3.418, 7.025, 23.657], [5.641, 8.166, 17.767], [8.577, 2.333, 17.344], [5.201, 4.044, 19.519], [10.221, 1.188, 18.233], [4.414, 9.051, 16.267], [10.415, 1.77, 23.658], [3.416, 5.582, 22.132], [8.668, 6.695, 21.846], [3.514, 1.279, 18.162], [1.649, 3.694, 19.558], [8.665, 1.448, 21.845], [10.414, 6.503, 18.439], [0.007, 7.955, 19.869], [3.421, 9.467, 23.609], [10.42, 7.022, 23.662], [10.212, 2.79, 19.575], [8.781, 9.086, 19.555], [5.174, 9.415, 21.652], [5.166, 1.444, 21.848], [6.934, 5.335, 19.968], [8.67, 8.168, 23.235], [6.916, 5.58, 22.136], [10.384, 5.269, 20.034], [3.536, 7.894, 19.528], [3.416, 0.331, 22.131], [6.906, 4.213, 23.612], [1.672, 9.416, 21.648], [1.626, 1.953, 18.327], [5.163, 2.919, 23.237], [6.77, 0.14, 19.955], [10.404, 0.079, 20.04], [5.278, 9.188, 19.512], [8.657, 4.167, 21.654], [6.92, 7.021, 23.663], [1.663, 4.166, 21.651], [6.98, 6.649, 18.234], [10.408, 4.213, 23.608], [3.412, 4.216, 23.609], [5.246, 0.077, 17.827], [4.016, 4.468, 16.109], [9.138, 4.652, 13.216], [6.425, 6.057, 16.082], [3.191, 6.378, 18.435], [3.838, 7.004, 16.401], [3.474, 1.844, 16.186], [0.987, 10.324, 13.938], [4.931, 5.849, 14.106], [0.477, 9.763, 17.866], [6.932, 2.789, 19.512], [7.076, 6.782, 14.269], [8.489, 10.472, 18.122], [8.984, 4.018, 11.484], [5.597, 2.933, 14.797], [8.737, 6.309, 14.382], [1.116, 9.834, 16.11], [8.794, 1.575, 15.346], [6.985, 0.707, 15.62], [7.133, 5.211, 13.006], [2.854, 9.946, 13.506], [5.029, 2.776, 11.893], [5.535, 4.099, 13.223], [10.279, 8.766, 15.435], [6.447, 10.049, 14.104]]}, "structure_after_r2SCAN": {"cell_angstrom": [10.5, 10.5, 29.0], "elements": "O Si O O Si O O O Si O O O Si Si O O Si O O Si Si Si O O O O O O O Si Si O O Si O Si Si O Si O O O O O O O Si O O Si O Si O Si O Si O O O Si O O O Si O O Si Si O O O O O O Hf O O Hf O Hf O Hf O O Hf O O O O O O Hf O O Hf Hf O O Hf O Hf O O O O O O Hf Hf Hf O Hf O Hf Hf O Hf O O O O Hf O O O Hf Hf O O Hf O O O Hf O O Hf O O O Hf O O O O Ti O Ti O O O O O O Ti O O O O Ti Sn O O Ti O Sn O Ti", "tags": "111010011110011110000000011011011100110100001000111110100110100100001011222122221211212122112121111122112111112221121122112212211222121112221221111111111111111111111111", "positions_angstrom": [[4.438, 10.055, 14.371], [9.914, 9.224, 13.804], [5.999, 6.217, 9.161], [5.727, 4.44, 7.425], [2.882, 7.358, 11.293], [9.86, 3.636, 6.025], [4.069, 10.345, 7.764], [7.918, 7.364, 10.533], [2.085, 1.734, 11.023], [6.874, 3.861, 9.792], [8.701, 9.557, 10.749], [3.89, 1.062, 5.422], [5.192, 7.603, 6.21], [5.907, 1.34, 11.241], [0.906, 5.002, 10.198], [3.255, 5.675, 9.074], [1.688, 6.094, 9.301], [2.062, 2.992, 5.774], [9.553, 6.292, 6.183], [6.739, 4.906, 8.583], [4.602, 10.347, 6.219], [10.162, 10.208, 6.651], [0.714, 2.523, 7.962], [4.682, 3.587, 5.337], [3.867, 2.398, 7.68], [9.698, 8.128, 12.634], [2.556, 0.804, 12.258], [0.279, 1.008, 5.854], [8.928, 2.32, 9.237], [8.396, 8.558, 9.461], [3.622, 2.554, 6.06], [1.698, 7.484, 10.177], [5.893, 0.097, 12.277], [8.319, 8.324, 11.795], [6.201, 0.14, 6.386], [4.479, 6.776, 9.053], [4.541, 5.551, 15.575], [0.591, 1.464, 10.413], [4.22, 1.172, 8.706], [3.033, 1.338, 9.785], [7.399, 4.626, 5.449], [4.439, 8.884, 5.512], [8.222, 4.952, 7.896], [5.248, 6.187, 5.415], [5.546, 1.073, 9.654], [1.017, 6.368, 7.891], [5.783, 4.693, 5.833], [9.318, 7.638, 8.519], [0.368, 4.841, 12.899], [1.468, 4.721, 11.715], [2.873, 8.496, 12.398], [4.317, 2.636, 15.787], [8.818, 3.036, 14.161], [8.778, 4.847, 6.35], [7.109, 8.187, 12.882], [7.301, 9.563, 6.889], [8.658, 9.953, 6.11], [1.379, 7.184, 17.716], [2.401, 8.838, 15.012], [10.303, 7.266, 7.275], [7.423, 1.891, 11.358], [10.142, 0.188, 8.205], [4.367, 7.405, 7.58], [8.11, 3.026, 10.437], [7.586, 9.566, 8.492], [0.325, 8.695, 6.621], [10.347, 1.604, 8.973], [0.586, 2.57, 6.346], [2.152, 3.252, 11.632], [6.732, 8.081, 6.486], [2.668, 5.854, 11.938], [4.265, 7.593, 10.439], [8.365, 9.074, 21.352], [4.866, 6.351, 21.551], [1.366, 7.825, 22.937], [6.701, 7.693, 19.577], [3.108, 1.429, 23.36], [10.112, -0.012, 21.83], [4.859, 3.821, 21.354], [10.112, 5.237, 21.838], [5.022, 2.418, 17.292], [4.868, 7.824, 22.941], [3.027, 4.944, 19.704], [4.743, 5.239, 17.923], [6.614, -0.013, 21.838], [1.372, 4.755, 17.81], [6.612, 1.426, 23.366], [3.299, 2.48, 19.32], [10.116, 9.12, 23.304], [1.364, 6.35, 21.549], [8.406, 4.928, 17.725], [8.319, 3.642, 19.221], [1.362, 1.101, 21.545], [8.465, 7.387, 17.722], [8.36, 2.573, 22.942], [1.47, 8.783, 19.126], [3.144, -0.314, 19.659], [-0.144, 0.765, 15.936], [6.644, 0.92, 17.83], [2.546, 9.598, 17.278], [1.36, 2.572, 22.938], [6.619, 9.12, 23.314], [5.942, 8.214, 14.94], [8.607, -0.254, 13.812], [3.115, 6.681, 23.36], [5.35, 7.832, 17.531], [8.33, 2.072, 17.14], [4.91, 3.711, 19.218], [9.946, 0.889, 18.018], [4.188, 8.764, 16.047], [10.112, 1.426, 23.362], [3.114, 5.237, 21.836], [8.365, 6.351, 21.55], [3.216, 0.985, 17.898], [1.36, 3.397, 19.273], [8.362, 1.104, 21.548], [10.124, 6.189, 18.137], [-0.287, 7.622, 19.571], [3.118, 9.123, 23.312], [10.117, 6.678, 23.365], [9.935, 2.467, 19.352], [8.497, 8.761, 19.263], [4.871, 9.071, 21.356], [4.864, 1.1, 21.552], [6.633, 4.998, 19.667], [8.367, 7.824, 22.938], [6.613, 5.236, 21.839], [10.1, 4.942, 19.722], [3.249, 7.566, 19.244], [3.113, -0.013, 21.835], [6.603, 3.869, 23.315], [1.37, 9.072, 21.351], [1.342, 1.677, 18.04], [4.86, 2.575, 22.94], [6.462, -0.182, 19.647], [10.101, -0.256, 19.768], [4.994, 8.867, 19.248], [8.354, 3.823, 21.357], [6.617, 6.677, 23.366], [1.36, 3.822, 21.355], [6.706, 6.327, 17.986], [10.105, 3.869, 23.311], [3.109, 3.872, 23.312], [4.951, -0.245, 17.52], [3.733, 4.154, 15.775], [9.049, 4.509, 13.167], [6.174, 5.764, 15.87], [2.89, 6.069, 18.131], [3.561, 6.71, 16.137], [3.171, 1.521, 15.881], [0.769, 10.119, 13.744], [4.742, 5.627, 13.901], [0.201, 9.464, 17.639], [6.631, 2.466, 19.207], [6.86, 6.539, 14.124], [8.216, 10.176, 17.854], [8.974, 3.953, 11.417], [5.375, 2.639, 14.557], [8.534, 6.106, 14.294], [0.909, 9.574, 15.931], [8.603, 1.351, 15.148], [6.8, 0.49, 15.458], [6.992, 4.973, 12.887], [2.703, 9.925, 13.43], [4.924, 2.602, 11.686], [5.362, 3.897, 13.046], [10.1, 8.491, 15.25], [6.291, 9.813, 13.956]]}, "run_times": ["melt and quench of 2 cells with the learned potential PET-MAD, 64 runs (168 atoms): 2,200 to 5,316 s each on 4 vCPUs (AMD EPYC, Intel Xeon).", "r²SCAN relaxation, 128 runs (168 atoms): 105 to 1,274 s each on 16 vCPUs (AMD EPYC, Intel Xeon).", "HSE06 single point, 4 runs (168 atoms): 670 to 1,073 s each on 16 vCPUs (AMD EPYC, Intel Xeon)."]}